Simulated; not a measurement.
{"formula": "SrMgBiI", "space_group": "R-3m", "property": "refractive index and optical absorption", "method": {"name": "r²SCAN+rVV10 by independent particles, moved to HSE06's gap, without excitons, local fields, phonons or spin–orbit coupling", "program": "dft", "known_error": "In our tests on 54 crystals with direct gaps over 1.2 eV, it missed the refractive index measured below the gap by 3% on average, while Abbe numbers were about a quarter too high, and absorption near the edge was often only half the measured."}, "notes": ["Local fields would lower the index and the absorption most for light polarised perpendicular to its layers. In our tests on four layered semiconductors, that index less the one within the layers was 0.2 to 0.6 too high, so a large birefringence may be half the real one, and a small one many times too small or of the wrong sign. If p, d or f levels of Bi and I form a band edge, spin–orbit coupling mixes them, which can brighten a weak or forbidden transition, though not one that parity forbids, and can shrink the spread between polarisations.", "The onsets share the error of HSE06's gap. In our tests on 56 compounds of Tl, Pb or Bi, HSE06 without spin–orbit coupling missed the measured gap by 0.5 eV on average, and was usually too wide.", "The remaining notes are on the crystal's structure and ground state.", "Without spin–orbit coupling, the gap in r²SCAN+rVV10 of a compound of Pb, Bi or Po can be far wider than the real one, as it is in PbTe and Bi₂Te₃.", "With spin–orbit coupling a gap in r²SCAN+rVV10 is usually too narrow, so it needn't be nearer the real one than the gap without."], "caution": "Some of these results are doubtful; see the notes after them.", "values": {"refractive_index_at_long_wavelengths": 2.62, "electronic_permittivity": 6.89, "refractive_index_at_589_nm": 3.14, "refractive_index_at_589_nm_by_polarisation": {"across c": 3.26, "along c": 2.9}, "birefringence_at_long_wavelengths": 0.081, "birefringence_at_589_nm": 0.359, "abbe_number": null, "onset_of_direct_absorption_at_1_per_μm_eV": 2.03, "onset_above_band_gap_eV": 0.18, "onset_of_direct_absorption_at_10_per_μm_eV": 2.77, "direct_absorption_at_589_nm_per_μm": 2.0, "efficiency_of_an_ideal_solar_cell_0.5_μm_thick_by_direct_absorption_percent": 19.7}, "structure": {"cell": {"a": 4.785, "c": 44.535}, "sites": [["Sr", "6c", 0, 0, 0.0897], ["Mg", "6c", 0, 0, 0.311], ["Bi", "6c", 0, 0, 0.3774], ["I", "6c", 0, 0, 0.2039]], "relaxed_in": "r²SCAN+rVV10", "starting_structure": "a calculated one from the Alexandria database"}, "ground_state": {"method": "r²SCAN+rVV10", "program": "dft", "energy_above_hull_meV_per_atom": 9, "magnetic_order": "none"}, "notes_on_the_results": {"notes": ["Every transition is moved up by 0.07 eV, which makes the least direct gap 1.93 eV, as in HSE06. The band gap in HSE06 is 1.85 eV, and without phonons nothing is absorbed between the two.", "The transition across r²SCAN+rVV10's least direct gap, at Γ, is forbidden or nearly so: its Kane energy 2|p|²/m is under 0.01 eV. The first transition at that point whose mean Kane energy is 1 eV or more lies 0.06 eV higher.", "Some polarisation reaches 1 per μm at 2.01 eV, and at 2.50 eV all of them do, a spread of 0.49 eV. By axis, it is first reached at 2.01 eV across c and 2.50 eV along c.", "Up to 9 eV, the mean ε₂, smoothed by 0.1 eV, has peaks of 14 at 3.3 eV and 12 at 4.7 eV.", "Light of 589 nm lies above the direct gap, so the index there is the real part of a complex one, which we haven't tested and which can change fast with the wavelength. The mean index rises by 0.3067 from 656 to 486 nm, for an Abbe number of 7.0, which doesn't count, since the crystal absorbs at or near those wavelengths.", "Sunlight (AM1.5G) offers 18.4 mA/cm² above the band gap of 1.85 eV, of which a film 500 nm thick on a mirror, with no reflection at its front, absorbs 13.9 by direct transitions. With only the radiative loss of a perfect absorber with that gap, a film's efficiency would be 19.7%.", "Spin–orbit coupling, which is left out, narrows the least direct gap by 0.59 eV, and may move the onsets by as much. The absorption at 589 nm could then be much stronger. A solar cell's efficiency could be far from this one."]}, "run_times": {"this_property": ["HSE06 single point with band energies (8 atoms, 49 k-points, bands at 3 k-points): 29 s on 16 vCPUs (Intel Xeon).", "r²SCAN+rVV10 single point with independent-particle optics (8 atoms, 100 k-points, 113 bands, k·p interpolation between the k-points): 89 s on 4 vCPUs (Intel Xeon).", "r²SCAN+rVV10 single point with independent-particle optics (8 atoms, 100 k-points, 1 k-point for the optics, 28 empty bands): 34 s on 4 vCPUs (Intel Xeon).", "Together these used 16 vCPU-minutes."]}}